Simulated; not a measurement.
{"reaction": "AlH2(SH) → AlH2 + SH", "what": "Loss of SH from dihydrido(sulfanyl)aluminium as a radical, in the gas", "ligands": {"SH": "sulfanyl"}, "about": "Each species is calculated as one uncharged molecule in vacuum, in its lowest form found, whatever its form in a real solid, liquid or vapour. Molecules are chosen to fill series, and some have never been made.", "series": ["Loss of SH from MH2(SH) as a radical, in the gas", "Loss of X from AlH2X as a radical, in the gas", "Loss of SH from Al(SH)Z2 as a radical, in the gas"], "method": {"program": "The DFT code, in Gaussian basis sets, with all electrons and scalar relativity (X2C).", "structures": "Shapes, conformers and spins were searched with the learned potential OrbMol-v2. The lowest few of each spin were then relaxed in PBE0-D3(BJ), which also gave the harmonic vibrations. That used x2c-TZVPPall on C and H, and the energies' basis on other atoms.", "energies": "Single points on those structures, each with a search for lower electronic states, in x2c-TZVPPall (quadruple zeta from K on) with added diffuse functions, and with no counterpoise correction. Open shells are unrestricted, and so is a singlet where that lowers it. Each species has the spin that is lowest in ωB97M-V, which is the main method. ωB97M(2) is a double hybrid.", "CCSD(T)": "On restricted Hartree–Fock orbitals, in x2c-TZVPPall, plus MP2's change on going to x2c-QZVPPall with added diffuse functions. Hf to Hg instead have cc-pwCVTZ-PP and cc-pwCVQZ-PP, with core potentials. The valence is correlated, with any shells just under it, and the rest is frozen. It isn't extrapolated to a complete basis.", "thermal_terms": "An ideal gas at 1 bar, of rigid rotors with PBE0-D3(BJ)'s unscaled harmonic vibrations. The entropy of modes under about 100 cm⁻¹ is damped by Grimme's formula. Only one conformer counts, so entropies and free energies of floppy molecules are rough. All the methods share these terms, and the spin–orbit shift.", "charges_and_bond_orders": "Intrinsic charges and spin populations come from the DFT code's own form of intrinsic atomic orbitals, and bond orders are Wiberg–Mayer indices in similar orbitals.", "spin_orbit_coupling": "Only degenerate radicals' first-order lowering is counted, from their PBE0 orbitals, or for a free atom from the DFT code's built-in PBE atom."}, "check_against_measurements": "This reaction counts as unchecked, as the check had too few cases like it. On 36 measured main-group bond enthalpies (nearly all to H, halogens or alkyls, and none of them to Ga or In), ωB97M-V is off by a mean of 10 kJ/mol (3.1%), and passes the marks that were set beforehand.", "check_of_the_search": "Of 139 random reactions that were searched again, with 2.5 times the effort and other random starts, 0 of 263 species and 2 of 32 saddles came out over 4 kJ/mol lower. The largest fall in a barrier was 41 kJ/mol (13%). The reaction enthalpies moved by a mean of 0.1 kJ/mol (0.04%). That leaves out 1 whose repeat hadn't ended.", "products_less_reactants": {"enthalpy_at_298_K_kJ_per_mol": {"ωB97M-V": 412.2, "PBE0-D3(BJ)": 395.1, "r²SCAN-D4": 394.0, "ωB97M(2)": 407.8, "CCSD(T)": 402.2}, "agreement": "The 5 values agree on its sign. They span 18 kJ/mol, or 4% of ωB97M-V's.", "its_parts_kJ_per_mol": {"ωB97M-V electronic energy": 424.8, "spin–orbit shift": -2.3, "PBE0-D3(BJ) zero-point energy": -16.6, "heating to 298 K": 6.3}, "PBE0-D3(BJ)_entropy_at_298_K_J_per_mol_K": 141, "ωB97M-V_Gibbs_energy_at_1_bar_kJ_per_mol": {"298 K": 370, "500 K": 342, "700 K": 313}, "D3(BJ)_dispersion's_part_of_PBE0's_value_kJ_per_mol": 4.0}, "the_broken_bond_in_PBE0-D3(BJ)": {"ligand": "SH", "distances_Å": {"Al–S": 2.181}, "bond_order": 1.12, "relaxed_force_constant_N_per_m": 222, "ligand's_intrinsic_charge_e": -0.27, "ligand's_Bader_charge_e": -0.77, "electronic_energy_to_part_the_unrelaxed_fragments_kJ_per_mol": 408, "their_relaxation_afterwards_kJ_per_mol": {"the rest": -2, "the ligand": 0}}, "ceilings_on_the_rate": {"method": "A rough ceiling, as no path was searched: the equilibrium constant, times the rate at which the two products would rejoin if every collision of hard spheres 5 Å across did so, and at most kT/h. A barrier to rejoining, a change of spin or the need to line up makes the real rate lower, perhaps by powers of ten. It's the forward rate alone, in the high-pressure limit, so a small molecule at a reactor's pressure can be far slower, and a surface far faster. The rates aren't checked against measurements, and an error of 10 kJ/mol changes one 8-fold at 300 °C. The methods share their entropies, whose error can be tenfold too, and isn't in the spread.", "200 °C": {"log10_of_the_rate_per_s": {"ωB97M-V": -28.1, "PBE0-D3(BJ)": -26.2, "r²SCAN-D4": -26.1, "ωB97M(2)": -27.7, "CCSD(T)": -27.0}, "spread_across_methods_in_powers_of_ten": 2.0, "in_ωB97M-V": {"set_by": "the products' parting", "ΔH_kJ_per_mol": 412, "log10_of_the_prefactor_of_exp(−ΔH/RT)_per_s": 17.4}}, "300 °C": {"log10_of_the_rate_per_s": {"ωB97M-V": -20.2, "PBE0-D3(BJ)": -18.7, "r²SCAN-D4": -18.6, "ωB97M(2)": -19.8, "CCSD(T)": -19.3}, "spread_across_methods_in_powers_of_ten": 1.7, "in_ωB97M-V": {"set_by": "the products' parting", "ΔH_kJ_per_mol": 412, "log10_of_the_prefactor_of_exp(−ΔH/RT)_per_s": 17.3}}, "400 °C": {"log10_of_the_rate_per_s": {"ωB97M-V": -14.7, "PBE0-D3(BJ)": -13.4, "r²SCAN-D4": -13.3, "ωB97M(2)": -14.4, "CCSD(T)": -13.9}, "spread_across_methods_in_powers_of_ten": 1.4, "in_ωB97M-V": {"set_by": "the products' parting", "ΔH_kJ_per_mol": 411, "log10_of_the_prefactor_of_exp(−ΔH/RT)_per_s": 17.2}}}, "species": [{"species": "AlH2(SH)", "name": "dihydrido(sulfanyl)aluminium", "formula": "H3AlS", "spin": "singlet", "starts_relaxed": {"by the learned potential": 24, "by DFT, until clearly higher": 3}, "in_PBE0-D3(BJ)": {"bonds_to_the_centre": [{"ligand": "H", "count": 2, "distances_Å": {"Al–H": 1.579}, "bond_order": 0.91, "relaxed_force_constant_N_per_m": 215, "ligand's_intrinsic_charge_e": -0.23}, {"ligand": "SH", "count": 1, "distances_Å": {"Al–S": 2.181}, "bond_order": 1.12, "relaxed_force_constant_N_per_m": 222, "ligand's_intrinsic_charge_e": -0.27}], "angles_degrees": {"H–Al–H": [125], "H–Al–S": [116, 119]}, "centre's_charge_e": {"intrinsic": 0.71, "Bader": 2.23}, "dipole_moment_D": 0.95, "highest_filled_level_eV": -7.87, "orbital_gap_eV": 6.41, "zero_point_energy_kJ_per_mol": 59.3, "entropy_at_298_K_J_per_mol_K": 268, "strongest_harmonic_infrared_bands_[cm⁻¹,km/mol]": [[420, 48], [581, 162], [763, 284], [1937, 110], [1955, 203]], "atoms_Å": "Al 0.000 0.000 0.000; H -0.103 0.140 -1.569; H -1.222 0.088 0.993; S 1.955 -0.346 0.904; H 2.600 -0.340 -0.274"}}, {"species": "AlH2", "name": "aluminium dihydride", "formula": "H2Al", "spin": "doublet", "⟨S²⟩_in_ωB97M-V": 0.751, "starts_relaxed": {"by the learned potential": 8, "by DFT, until clearly higher": 3}, "in_PBE0-D3(BJ)": {"bonds_to_the_centre": [{"ligand": "H", "count": 2, "distances_Å": {"Al–H": 1.601}, "bond_order": 0.94, "relaxed_force_constant_N_per_m": 193, "ligand's_intrinsic_charge_e": -0.22}], "angles_degrees": {"H–Al–H": [118]}, "centre's_charge_e": {"intrinsic": 0.43, "Bader": 1.45}, "centre's_intrinsic_spin_population": 0.88, "dipole_moment_D": 0.42, "highest_filled_level_eV": -5.61, "orbital_gap_eV": 3.4, "zero_point_energy_kJ_per_mol": 26.5, "entropy_at_298_K_J_per_mol_K": 214, "strongest_harmonic_infrared_bands_[cm⁻¹,km/mol]": [[760, 200], [1815, 93], [1857, 324]], "atoms_Å": "Al 0.000 0.000 0.000; H -0.313 0.909 1.281; H 1.532 -0.259 -0.386"}}, {"species": "SH", "name": "sulfanyl radical", "formula": "HS", "smiles": "[SH]", "spin": "doublet", "⟨S²⟩_in_ωB97M-V": 0.753}], "run_times": ["search over shapes, conformers and spins, with the learned potential OrbMol-v2, 3 runs (2 to 5 atoms): 11 to 17 s each on 4 vCPUs (AMD EPYC, Intel Xeon).", "PBE0-D3(BJ) relaxations and vibrations, in the DFT code, 3 runs (2 to 5 atoms): 5 to 48 s each on 4 vCPUs (AMD EPYC).", "single points in four functionals, with PBE0's charges and bond orders, in the DFT code, 3 runs (2 to 5 atoms): 8 to 30 s each on 4 vCPUs (AMD EPYC).", "CCSD(T) in a triple-zeta basis, and MP2 in a quadruple-zeta one, in the DFT code, 3 runs (2 to 5 atoms): 4 to 10 s each on 4 vCPUs (AMD EPYC).", "PBE0-D3(BJ) single points of the two unrelaxed fragments, in the DFT code (3 atoms): 7 s on 4 vCPUs (AMD EPYC)."]}